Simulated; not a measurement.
{"formula": "BaCa2F6", "space_group": "C2/m", "property": "refractive index and optical absorption", "method": {"name": "r²SCAN by independent particles, moved to HSE06's gap, without excitons, local fields, phonons or spin–orbit coupling", "program": "dft", "known_error": "In our tests on 54 crystals with direct gaps over 1.2 eV, it missed the refractive index measured below the gap by 3% on average, while Abbe numbers were about a quarter too high, and absorption near the edge was often only half the measured."}, "notes": ["The onsets rest on HSE06's gap, which is too narrow in such halides, and leave out excitons, which lower a real edge and so take back part of that error. In our tests on five, that gap lay from 1.5 eV under the measured edge of absorption to 0.3 above it.", "The remaining notes are on the crystal's structure and ground state.", "The gap of a halide in r²SCAN is typically 25 to 35% too narrow, by our tests."], "structure": {"cell": {"a": 11.56, "b": 4.328, "c": 7.961, "beta": 119.57}, "sites": [["Ba", "2a", 0, 0, 0], ["Ca", "4i", 0.1757, 0, 0.6037], ["F", "4i", 0.0165, 0, 0.6836], ["F", "4i", 0.2668, 0, 0.3993], ["F", "4i", 0.3519, 0, 0.8931]], "relaxed_in": "r²SCAN", "starting_structure": "a calculated one from the Alexandria database"}, "values": {"refractive_index_at_long_wavelengths": 1.41, "electronic_permittivity": 1.98, "refractive_index_at_589_nm": 1.41, "birefringence_at_long_wavelengths": 0.007, "birefringence_at_589_nm": 0.007, "abbe_number": 92, "onset_of_direct_absorption_at_1_per_μm_eV": 8.49, "onset_above_band_gap_eV": 0.16, "onset_of_direct_absorption_at_10_per_μm_eV": 9.6, "direct_absorption_at_589_nm_per_μm": 0, "efficiency_of_an_ideal_solar_cell_0.5_μm_thick_by_direct_absorption_percent": 0.0}, "ground_state": {"method": "r²SCAN", "program": "dft", "energy_above_hull_meV_per_atom": 98, "magnetic_order": "none"}, "notes_on_the_results": {"notes": ["Every transition is moved up by 1.28 eV, which makes the least direct gap 8.33 eV, as in HSE06. That is also its band gap.", "The transition across r²SCAN's least direct gap, at Γ, is weak: its Kane energy 2|p|²/m is 0.73 eV, as a mean over polarisations. The first transition at that point whose mean Kane energy is 1 eV or more lies 0.38 eV higher.", "Some polarisation reaches 1 per μm at 8.36 eV, and at 8.73 eV all of them do, a spread of 0.37 eV. The first polarisation lies along b and the last at 15° from a, 90° apart.", "Up to 15 eV, the mean ε₂, smoothed, has peaks of 2.5 at 11.9 eV and 2.6 at 13.0 eV."]}, "run_times": {"this_property": ["HSE06 single point with band energies (9 atoms, 36 k-points, bands at 3 k-points): 17 s on 16 vCPUs (AMD EPYC).", "r²SCAN single point with independent-particle optics, 2 runs (9 atoms, 108 k-points): 12 s (1 k-point for the optics, 40 empty bands) and 5.0 min (55 empty bands) on 4 vCPUs (AMD EPYC).", "Together these used 25 vCPU-minutes."]}}